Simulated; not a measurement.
{"formula": "CaSn4Se6", "space_group": "P1", "property": "orbital make-up of the electronic states", "method": {"name": "r²SCAN+rVV10, with Löwdin's projections of the states", "program": "our DFT code", "known_error": "In our tests on 61 crystals, our DFT code and VASP agreed within 0.05 eV on a centre and 1 point on a share nine times in ten, but another choice of orbitals often changes a share by 10 to 60% of itself, and typically moves a centre by 0.1 eV, or by 0.3 for an early metal's d and 0.7 for a metal's p."}, "notes": ["Our DFT code projects the states on free atoms' orbitals, made orthogonal by Löwdin's method, and our own script averages over energy, so counts and shares are approximate.", "A shell's centre is the mean energy of the middle 80% of its filled states, over all its element's atoms, and its marks are the means around their 10% and 90% points. Its count includes its share of the bonds, so a formally empty shell has one too.", "Energies are from the valence-band top, and states are counted down to −17 eV. A shell may have gaps between its marks, so its centre is a mean and needn't be a level. Weight in a distant band can pull a mark far out, and the centre too.", "The shares of the highest filled and the lowest empty state are means over any states that are degenerate with them. Those within 0.3 eV can differ, since a flatter band nearby can outweigh that state.", "The rest of the states lies in shells that aren't named, such as most elements' outer s, or in no orbital, as between the atoms. Most metals' empty p shells aren't projected on, so their neighbours' counts and shares take in part of that weight.", "The empty d shell of Ca is projected on for the shares, and not for the counts.", "The d shell of Ca is wide enough to take in part of the neighbours' states, so its weight in the filled states can be too high.", "These states are calculated without spin–orbit coupling, which would split Se 4p and Sn 5p."], "caution": "The crystal's structure or ground state is in some doubt; see the notes after the results.", "structure": {"cell": {"a": 6.044, "b": 6.057, "c": 9.244, "alpha": 96.78, "beta": 110.47, "gamma": 92.47}, "sites": [["Ca", "1a", 0, 0, 0], ["Sn", "1a", 0.1033, 0.4103, 0.3163], ["Sn", "1a", 0.3164, 0.9596, 0.6809], ["Sn", "1a", 0.628, 0.8742, 0.2767], ["Sn", "1a", 0.7491, 0.5064, 0.6634], ["Se", "1a", 0.1097, 0.86, 0.3183], ["Se", "1a", 0.3076, 0.4304, 0.6344], ["Se", "1a", 0.5123, 0.0614, 0.0078], ["Se", "1a", 0.6843, 0.3467, 0.3747], ["Se", "1a", 0.7865, 0.932, 0.6579], ["Se", "1a", 1.0043, 0.488, 0.9379]], "relaxed_in": "r²SCAN+rVV10", "starting_structure": "a calculated one from the Alexandria database"}, "values": {"filled_shells": {"Sn 5s": {"electrons_per_atom": 1.7, "centre_eV": -6.41, "lower_mark_eV": -10.5, "upper_mark_eV": -1.2}, "Sn 5p": {"electrons_per_atom": 1.9, "centre_eV": null, "lower_mark_eV": null, "upper_mark_eV": -1.5}, "Se 4p": {"electrons_per_atom": 4.6, "centre_eV": -2.86, "lower_mark_eV": -6.0, "upper_mark_eV": -1.1}}, "shares_within_0.3_eV_of_the_valence_band_top_percent": {"Se 4p": 53, "Sn 5s": 24, "Sn 5p": 16, "Ca 3d": 2, "the rest": 4}, "shares_within_0.3_eV_of_the_conduction_band_bottom_percent": {"Se 4p": 49, "Sn 5s": 23, "Sn 5p": 19, "Ca 3d": 2, "the rest": 7}, "shares_of_the_highest_filled_state_percent": {"Se 4p": 48, "Sn 5s": 26, "Sn 5p": 19, "Ca 3d": 2, "the rest": 5}, "shares_of_the_lowest_empty_state_percent": {"Se 4p": 53, "Sn 5s": 23, "Sn 5p": 17, "Ca 3d": 1, "the rest": 7}}, "ground_state": {"method": "r²SCAN+rVV10", "program": "our DFT code", "energy_above_hull_meV_per_atom": 118, "magnetic_order": "none"}, "notes_on_the_results": {"notes": ["Part of Sn 5p lies far down, among the s bands, which pull its lower mark down to −13.3 eV, and can pull its centre too, which comes out at −4.61 eV, so neither is given as a value.", "The remaining notes are on the crystal's structure and ground state.", "At its size, the gap in r²SCAN+rVV10 is typically 20 to 40% too narrow, by our tests, and can be under half the real one."]}, "run_times": {"this_property": ["Our DFT code, r²SCAN+rVV10 single point with density of states, 2 runs (11 atoms, 100 k-points, 700-point k-mesh for the density of states): 1.8 to 2.2 min each on 16 vCPUs (AMD EPYC).", "Of these, the runs added for the analysis of the shells (methods run: r²SCAN+rVV10) used 35 vCPU-minutes.", "Of these, the runs added for the analysis of the band edges (methods run: r²SCAN+rVV10) used 29 vCPU-minutes.", "A calculation may also rest on runs that weren't added for it."]}}